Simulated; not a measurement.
{"formula": "GaAs", "space_group": "F-43m", "property": "point defect", "of": {"defect": "interstitial Ta"}, "method": {"name": "DD-RSH-CAM supercell at one k-point, with the atoms relaxed from where r²SCAN left them after a search in PBEsol, and corrected for its size, with r²SCAN's changes of energy in a larger supercell of 128 atoms", "program": "VASP 6.6.1, with our DFT code for the band gap and the permittivities, and pydefect 0.10.1 for the correction", "known_error": "Only four levels of V to Ni in semiconductors were checked, which were 0.5 eV from measured ones on average and up to 1.2; those tests had no larger supercell, no relaxation in the hybrid and no 4d or 5d guest. This method failed a later check on impurities of many sorts, though it would have passed without the cases in Ge. It missed 6 of 24 measured levels, and we allowed at most a fifth. With each missed one put at a band edge, it was off by 19% of the gap on average, and a guess of mid-gap by 28%. That leaves out 82 more, which it hadn't settled or hadn't been run for. Of the 17 in hosts other than Ge it missed 3, and was off by 14%, against that guess's 25%."}, "notes": ["Where Ta has a partly filled d or f shell, its levels are less sure, since its starting structures and spins come from semilocal functionals, and a hybrid too can misplace such a shell.", "Each charge's spin was chosen at a k-point that splits degenerate levels, and in PBEsol unless another came close there, so a higher one may be the true one. Only its likeliest places were calculated, so a lower one may have been missed. Only the nearest neighbours are listed, so longer bonds may be left out.", "Spin–orbit coupling is left out, though it is strong in the 5d shell of Ta, so any level or spin that involves that shell is less sure."], "caution": "Some of these results are doubtful; see the notes after them.", "structure": {"cell": {"a": 5.666}, "sites": [["Ga", "4a", 0, 0, 0], ["As", "4c", 0.25, 0.25, 0.25]], "relaxed_in": "r²SCAN", "starting_structure": "a measured one from the Crystallography Open Database"}, "values": {"host_band_gap_eV": 1.53, "stable_charges": [2, 1, 0], "transition_levels": [{"charges": "+2/+1", "above_valence_band_eV": 1.02, "below_conduction_band_eV": 0.51}, {"charges": "+1/0", "above_valence_band_eV": 1.38, "below_conduction_band_eV": 0.15}], "capture_of_a_carrier": {"charge_before": 1, "captures": "hole", "zero_phonon_line_eV": 1.02, "relaxation_energy_eV": 0.22, "mean_phonon_energy_meV": 23, "huang_rhys_factor": 9.5, "classical_barrier_to_nonradiative_capture_eV": 0.75, "emission_peak_if_radiative_eV": 0.81, "emission_width_at_300_K_eV": 0.26}}, "ground_state": {"method": "r²SCAN", "program": "our DFT code", "energy_above_hull_meV_per_atom": 0, "magnetic_order": "none"}, "notes_on_the_results": {"notes": ["Charges from +5 to −1 were calculated, in a supercell of 54 atoms whose images lie 12.0 Å apart. There, at one mean-value k-point, away from Γ, VASP relaxed 26 defect structures with PBEsol, and then, with r²SCAN, the best at each charge that the defect held. A relaxation stops, often at its first step in the second functional, once it is predicted to gain under 4 meV more in the first or 8 meV in the second, and that gain is counted. One that runs out of steps may have up to 50 meV left. The size correction (after Kumagai and Oba) uses a static permittivity of 13.6.", "VASP then relaxed the perfect cell and seven of the defect's structures in DD-RSH-CAM, on the same lattice. The perfect cell's atoms hardly moved. The valence-band top is the perfect cell's highest level, moved by r²SCAN's step from its k-point to the true top, and the gap of 1.5 eV is DD-RSH-CAM's by our DFT code. DD-RSH-CAM's share of exact exchange falls from 100% at short range to 9% at long range, which is the inverse of the crystal's electronic permittivity, and is half way between at 0.4 Å.", "With r²SCAN, VASP also relaxed the states that are stable or nearly so in a larger supercell, of 128 atoms whose images lie 16.0 Å apart, and corrected them likewise. That changed their energies by −0.04 eV at +3, −0.07 eV at +2, −0.06 eV at +1 and −0.04 eV at 0. DD-RSH-CAM wasn't run in that cell, and its energies at those charges are given the same changes.", "As the Fermi level rises through the gap, the defect's charge goes from +2 to +1, then 0. (+2/+1) lies 1.02 eV above the valence-band top and 0.51 eV below the conduction-band bottom. (+1/0) lies 1.38 eV above the valence-band top and 0.15 eV below the conduction-band bottom. No negative state was found to be stable in the gap (though the crossing (0/−1) lies only 0.39 eV inside the conduction band).", "Counting from the valence-band top, the study from r²SCAN's energies, in HSE06's gap of 1.4 eV, has (+2/+1) at 0.80 eV; (+1/0) at 1.18 eV. That puts (+2/+1) 0.55 eV and (+1/0) 0.18 eV below HSE06's conduction-band bottom.", "At a charge of +2, with three unpaired electrons and 80% of the atoms' spin on one Ta, it has 4 Ga at 2.67 Å and 6 As at 2.83 Å. At a charge of +1, with two unpaired electrons and 78% of the atoms' spin on one Ta, it has 4 Ga at 2.58 to 2.70 Å and 6 As at 2.82 to 2.92 Å. At a charge of 0, with one unpaired electron and 75% of the atoms' spin on one Ta, it has 4 Ga at 2.52 to 2.72 Å and 6 As at 2.80 to 2.88 Å.", "The defect's own relaxation in DD-RSH-CAM gained 0.00 eV at +5, 0.01 eV at +4, 0.04 eV at +3, 0.03 eV at +2, 0.03 eV at +1, 0.03 eV at 0 and 0.02 eV at −1.", "At a charge of +1 the defect can capture a hole from the valence-band top, which frees 1.02 eV. The atoms then move, by 2.3 amu^½ Å in mass-weighted distance, and give 0.22 eV to phonons, so the emission peaks at 0.81 eV. Of that relaxation, 0.06 eV is the correction for the cell's size, mostly for the ions' polarisation beyond it. The motion and its forces are only those within the cell. By the forces that set off that motion, the phonons' mean energy is 23 meV, and so the Huang–Rhys factor is 9.5. That makes the band 0.17 eV wide at half its height in the cold, and 0.26 eV at 300 K. The two states' parabolas cross 0.75 eV up, which is the classical barrier to capture without light. Any error in DD-RSH-CAM's gap passes into these energies. Stiff modes rule the phonons' mean energy, so the Huang–Rhys factor is a lower bound. This isn't the light of a transition within Ta's own d or f shells, which wasn't calculated. This hybrid's light wasn't checked against measurement.", "In r²SCAN another spin lay about as low at a charge of +1. The hybrid may not have been run with that spin, so such a charge may be more stable than it seems here.", "The functionals r²SCAN, HSE06 and DD-RSH-CAM agree that this defect can turn positive (a donor level), and that it is stable at a charge of +2, +1 and 0. A level counts here however deep it is, and needn't dope the crystal. Of the levels that can be compared, (+2/+1) differs most: r²SCAN, HSE06 and DD-RSH-CAM put it 59%, 71% and 67% of the way up their gaps, and differ by 12% of the gap. These results aren't independent: each hybrid starts from r²SCAN's structures and spins and tries no other charge, and r²SCAN takes HSE06's band edges.", "Across a series of dopants between the atoms in this crystal, r²SCAN, HSE06 and DD-RSH-CAM mostly agree on the trend of the levels that all three give as values. Among 16 dopants, 66 pairs of those levels have the same charges and lie at least 5% of the gap apart in some functional, and all three put 65 of these pairs in the same order. That leaves out any level that one of them doesn't settle, on which they may agree less. On whether a dopant can turn positive, negative, both or neither anywhere in the gap, they agree for 18 of the 18 whose stable charges all three give.", "The remaining notes are on the crystal's structure and ground state.", "At its size, the gap in r²SCAN is typically 20 to 40% too narrow, by our tests, and can be under half the real one."]}, "run_times": {"this_property": ["Our DFT code, r²SCAN DFPT permittivity and Born charges with their ground state (2 atoms, 8×8×8 k-mesh, further k-points of its own for the field's response): 8 s on 4 vCPUs (Intel Xeon).", "Our DFT code, RPA@r²SCAN dielectric matrix at one q-point with its ground state (2 atoms, 2×2×2 k-mesh, 408 empty bands, 150 eV screening cutoff): 3 s on 4 vCPUs (Intel Xeon).", "Our DFT code, DD-RSH-CAM single point (2 atoms, 7×7×7 k-mesh): 7 s on 16 vCPUs (Intel Xeon).", "Our DFT code, DD-RSH-CAM's screened stand-in single point with band energies (2 atoms, 7×7×7 k-mesh, bands at 1 k-point): 9 s on 16 vCPUs (Intel Xeon).", "Our DFT code, r²SCAN single point (2 atoms, 6×6×6 k-mesh): 3 s on 4 vCPUs (AMD EPYC).", "Our DFT code, HSE06 single point with band energies (2 atoms, 7×7×7 k-mesh, bands at 1 k-point): 8 s on 16 vCPUs (AMD EPYC).", "Our DFT code, r²SCAN single point with band energies (2 atoms, 7×7×7 k-mesh, bands at 4 k-points): 4 s on 4 vCPUs (AMD EPYC).", "Our DFT code, r²SCAN DFPT Γ-point phonons, permittivity and Born charges with their ground state (2 atoms, 8×8×8 k-mesh, further k-points of its own for the field's response): 16 s on 4 vCPUs (Intel Xeon).", "pydefect, finite-size charge corrections, 42 runs: 1 to 3 s each on 4 vCPUs (AMD EPYC), summing to 90 s.", "Its runs, timed or not, include those on the perfect crystal, and the semilocal search for the defect's structures."]}}